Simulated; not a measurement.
{"material": "amorphous Nd₀.₇Al₀.₃O₁.₅ on GaN", "family": "amorphous insulators on GaN and silicon carbide", "design": {"channel": "GaN", "host": "Nd", "guest": "Al", "share": 0.3, "nitrogen": 0}, "what": "one periodic stack of amorphous Nd₀.₇Al₀.₃O₁.₅ and GaN(0001), with two interfaces", "formula": "Al12Ga120Nd28H18N120O69", "method": "Quenched from the melt with the learned potential PET-MAD, and partly relaxed in r²SCAN (our DFT code) with the channel's inner planes held. The barriers use this stack's line-up, HSE06 edges for the channel, and dielectric-dependent PBE0 edges for the vibrating glass. The channel is two mirrored halves, whose backs are capped with hydrogen and face each other across a gap.", "check_against_measurements": {"summary": "Barriers for holes were compared with 18 photoemission values from three groups, mostly of simple oxides on GaN. A change of insulator within one group's values was 0.63 eV off, against 1.03 eV for predicting no change, but among the metal oxides alone it was hardly better than predicting no change. Barriers for electrons failed the same check (1.6 eV off, no better than no change), and oxynitrides, the interface's own dipole and the other properties are unchecked.", "properties": {"barrier for holes": {"bar": "missed, with an error in a change of 0.63 eV, where 0.5 was allowed and predicting no change gives 1.03", "least_change_taken_as_resolved": "0.65 eV"}}, "failed": {"barrier for electrons": "an error in a change of 1.63 eV, against a bar of 0.50 and 1.60 for predicting no change"}}, "known_limit": "Against 12 measured cases on GaN and SiC, ten of this method's conduction edges were within about 0.8 eV, as often high as low. MgO's was about 3 eV too low, and that of an oxide of Al and Ti 1.5 eV too high. So a change in the barrier for electrons between insulators was no better than predicting none. Where our DFT code holds a lanthanide's 4f shell in the core, it uses pslibrary's PAW files with an added f projector. That projector was set by agreement with VASP, so a repeat in VASP isn't wholly independent.", "caveats": ["The learned potential treated Nd as La. DFT has Nd with its 4f shell in the core, so the edges leave out any 4f levels.", "By our own rule, a cell is partly crystallised if its cations' strongest Bragg peak is over half a perfect crystal's. Glassy ones have 0.15 to 0.4 of it, and some lie between.", "The hybrid's gaps of these glasses can miss those of real films by about 2 eV either way. Silica's is 9.9 eV against a measured 8.9 (Afanas'ev and Stesmans, 2000), and MgO's barriers on GaN are 2.3 eV for holes and 0.1 for electrons, against a measured 1.2 and 2.8 (Supardan and colleagues, 2019)."], "quench_ps": 13.8, "partly_crystallised": false, "strongest_bragg_peak_of_the_cations": 0.221, "barriers_ev": {"electrons": 2.054, "holes": 0.512}, "r2scan_gap_at_one_k_point_ev": 1.82, "largest_force_left_ev_angstrom": 0.755, "structure_from_learned_potential": {"lattice_angstrom": [[9.567, 5.524, 0.0], [-9.567, 5.524, 0.0], [0.0, 0.0, 46.431]], "sites_fractional": [["Ga", 0.9987, 0.4974, 0.6065], ["Ga", 0.1694, 0.8277, 0.6056], ["Ga", 0.0009, 0.999, 0.6028], ["Ga", 0.1688, 0.3357, 0.6051], ["Ga", 0.3334, 0.6619, 0.6058], ["Ga", 0.3325, 0.1673, 0.6068], ["Ga", 0.5031, 0.5025, 0.6069], ["Ga", 0.6652, 0.8328, 0.6013], ["Ga", 0.5001, 0.999, 0.5963], ["Ga", 0.6622, 0.3306, 0.6046], ["Ga", 0.8309, 0.6654, 0.594], ["Ga", 0.8351, 0.1611, 0.6056], ["N", 0.1657, 0.6613, 0.5911], ["N", 0.3316, 0.9989, 0.5912], ["N", 0.1673, 0.1662, 0.5909], ["N", 0.3375, 0.4994, 0.5907], ["N", 0.4965, 0.8305, 0.5894], ["N", 0.4977, 0.3328, 0.5912], ["N", 0.6647, 0.6664, 0.5887], ["N", 0.8342, 0.9988, 0.5891], ["N", 0.6698, 0.1658, 0.5906], ["N", 0.8318, 0.4971, 0.5905], ["N", 0.0034, 0.8314, 0.5902], ["N", 0.9969, 0.3313, 0.5916], ["Ga", 0.1667, 0.6654, 0.5491], ["Ga", 0.3312, 0.0005, 0.548], ["Ga", 0.1677, 0.168, 0.5488], ["Ga", 0.3339, 0.4996, 0.5489], ["Ga", 0.4985, 0.8309, 0.5471], ["Ga", 0.499, 0.3335, 0.5492], ["Ga", 0.6634, 0.6655, 0.5466], ["Ga", 0.834, 0.0009, 0.5477], ["Ga", 0.6693, 0.1682, 0.5477], ["Ga", 0.8339, 0.4969, 0.5475], ["Ga", 0.0029, 0.8356, 0.5472], ["Ga", 0.0002, 0.3331, 0.5491], ["N", 0.0, 0.5, 0.5346], ["N", 0.1667, 0.8333, 0.5346], ["N", 0.0, 0.0, 0.5346], ["N", 0.1667, 0.3333, 0.5346], ["N", 0.3333, 0.6667, 0.5346], ["N", 0.3333, 0.1667, 0.5346], ["N", 0.5, 0.5, 0.5346], ["N", 0.6667, 0.8333, 0.5346], ["N", 0.5, 0.0, 0.5346], ["N", 0.6667, 0.3333, 0.5346], ["N", 0.8333, 0.6667, 0.5346], ["N", 0.8333, 0.1667, 0.5346], ["Ga", 0.0, 0.5, 0.4924], ["Ga", 0.1667, 0.8333, 0.4924], ["Ga", 0.0, 0.0, 0.4924], ["Ga", 0.1667, 0.3333, 0.4924], ["Ga", 0.3333, 0.6667, 0.4924], ["Ga", 0.3333, 0.1667, 0.4924], ["Ga", 0.5, 0.5, 0.4924], ["Ga", 0.6667, 0.8333, 0.4924], ["Ga", 0.5, 0.0, 0.4924], ["Ga", 0.6667, 0.3333, 0.4924], ["Ga", 0.8333, 0.6667, 0.4924], ["Ga", 0.8333, 0.1667, 0.4924], ["N", 0.1667, 0.6667, 0.4786], ["N", 0.3333, 1.0, 0.4786], ["N", 0.1667, 0.1667, 0.4786], ["N", 0.3333, 0.5, 0.4786], ["N", 0.5, 0.8333, 0.4786], ["N", 0.5, 0.3333, 0.4786], ["N", 0.6667, 0.6667, 0.4786], ["N", 0.8333, 1.0, 0.4786], ["N", 0.6667, 0.1667, 0.4786], ["N", 0.8333, 0.5, 0.4786], ["N", 0.0, 0.8333, 0.4786], ["N", 1.0, 0.3333, 0.4786], ["Ga", 0.1667, 0.6667, 0.4365], ["Ga", 0.3333, 1.0, 0.4365], ["Ga", 0.1667, 0.1667, 0.4365], ["Ga", 0.3333, 0.5, 0.4365], ["Ga", 0.5, 0.8333, 0.4365], ["Ga", 0.5, 0.3333, 0.4365], ["Ga", 0.6667, 0.6667, 0.4365], ["Ga", 0.8333, 1.0, 0.4365], ["Ga", 0.6667, 0.1667, 0.4365], ["Ga", 0.8333, 0.5, 0.4365], ["Ga", 0.0, 0.8333, 0.4365], ["Ga", 1.0, 0.3333, 0.4365], ["N", 0.0, 0.5, 0.4227], ["N", 0.1667, 0.8333, 0.4227], ["N", 0.0, 0.0, 0.4227], ["N", 0.1667, 0.3333, 0.4227], ["N", 0.3333, 0.6667, 0.4227], ["N", 0.3333, 0.1667, 0.4227], ["N", 0.5, 0.5, 0.4227], ["N", 0.6667, 0.8333, 0.4227], ["N", 0.5, 0.0, 0.4227], ["N", 0.6667, 0.3333, 0.4227], ["N", 0.8333, 0.6667, 0.4227], ["N", 0.8333, 0.1667, 0.4227], ["Ga", 0.0, 0.5, 0.3805], ["Ga", 0.1667, 0.8333, 0.3805], ["Ga", 0.0, 0.0, 0.3805], ["Ga", 0.1667, 0.3333, 0.3805], ["Ga", 0.3333, 0.6667, 0.3805], ["Ga", 0.3333, 0.1667, 0.3805], ["Ga", 0.5, 0.5, 0.3805], ["Ga", 0.6667, 0.8333, 0.3805], ["Ga", 0.5, 0.0, 0.3805], ["Ga", 0.6667, 0.3333, 0.3805], ["Ga", 0.8333, 0.6667, 0.3805], ["Ga", 0.8333, 0.1667, 0.3805], ["N", 0.1667, 0.6667, 0.3668], ["N", 0.3333, 1.0, 0.3668], ["N", 0.1667, 0.1667, 0.3668], ["N", 0.3333, 0.5, 0.3668], ["N", 0.5, 0.8333, 0.3668], ["N", 0.5, 0.3333, 0.3668], ["N", 0.6667, 0.6667, 0.3668], ["N", 0.8333, 1.0, 0.3668], ["N", 0.6667, 0.1667, 0.3668], ["N", 0.8333, 0.5, 0.3668], ["N", 0.0, 0.8333, 0.3668], ["N", 1.0, 0.3333, 0.3668], ["H", 0.3333, 1.0, 0.3448], ["H", 0.1667, 0.1667, 0.3448], ["H", 0.3333, 0.5, 0.3448], ["H", 0.5, 0.8333, 0.3448], ["H", 0.6667, 0.6667, 0.3448], ["H", 0.6667, 0.1667, 0.3448], ["H", 0.8333, 0.5, 0.3448], ["H", 0.0, 0.8333, 0.3448], ["H", 1.0, 0.3333, 0.3448], ["Ga", 0.001, 0.4988, 0.0011], ["Ga", 0.1694, 0.8366, 0.0104], ["Ga", 0.9975, 0.9976, 0.0007], ["Ga", 0.1711, 0.3347, 0.0], ["Ga", 0.3363, 0.6711, 0.9974], ["Ga", 0.3286, 0.1634, 0.999], ["Ga", 0.5058, 0.5009, 0.0073], ["Ga", 0.6682, 0.834, 0.9998], ["Ga", 0.5011, 0.004, 0.9993], ["Ga", 0.674, 0.3325, 0.9992], ["Ga", 0.8411, 0.667, 0.0013], ["Ga", 0.841, 0.1704, 0.9968], ["N", 0.1692, 0.6675, 0.0141], ["N", 0.3362, 0.0041, 0.0153], ["N", 0.1661, 0.1667, 0.014], ["N", 0.3388, 0.5048, 0.0131], ["N", 0.5002, 0.8353, 0.0132], ["N", 0.5022, 0.3303, 0.0128], ["N", 0.6733, 0.668, 0.0143], ["N", 0.8322, 0.0016, 0.0134], ["N", 0.6721, 0.1669, 0.0128], ["N", 0.8352, 0.498, 0.0148], ["N", 0.0008, 0.8334, 0.0161], ["N", 0.005, 0.3351, 0.0142], ["Ga", 0.1669, 0.6641, 0.0569], ["Ga", 0.3366, 0.0031, 0.0574], ["Ga", 0.1664, 0.1667, 0.0558], ["Ga", 0.3322, 0.5006, 0.0563], ["Ga", 0.4999, 0.8337, 0.0552], ["Ga", 0.5006, 0.3311, 0.0563], ["Ga", 0.669, 0.669, 0.0569], ["Ga", 0.8329, 0.0014, 0.0554], ["Ga", 0.6687, 0.1666, 0.0551], ["Ga", 0.8334, 0.4992, 0.0563], ["Ga", 0.9981, 0.8338, 0.0579], ["Ga", 0.9996, 0.3321, 0.0558], ["N", 0.0, 0.5, 0.0697], ["N", 0.1667, 0.8333, 0.0697], ["N", 0.0, 0.0, 0.0697], ["N", 0.1667, 0.3333, 0.0697], ["N", 0.3333, 0.6667, 0.0697], ["N", 0.3333, 0.1667, 0.0697], ["N", 0.5, 0.5, 0.0697], ["N", 0.6667, 0.8333, 0.0697], ["N", 0.5, 0.0, 0.0697], ["N", 0.6667, 0.3333, 0.0697], ["N", 0.8333, 0.6667, 0.0697], ["N", 0.8333, 0.1667, 0.0697], ["Ga", 0.0, 0.5, 0.1119], ["Ga", 0.1667, 0.8333, 0.1119], ["Ga", 0.0, 0.0, 0.1119], ["Ga", 0.1667, 0.3333, 0.1119], ["Ga", 0.3333, 0.6667, 0.1119], ["Ga", 0.3333, 0.1667, 0.1119], ["Ga", 0.5, 0.5, 0.1119], ["Ga", 0.6667, 0.8333, 0.1119], ["Ga", 0.5, 0.0, 0.1119], ["Ga", 0.6667, 0.3333, 0.1119], ["Ga", 0.8333, 0.6667, 0.1119], ["Ga", 0.8333, 0.1667, 0.1119], ["N", 0.1667, 0.6667, 0.1257], ["N", 0.3333, 1.0, 0.1257], ["N", 0.1667, 0.1667, 0.1257], ["N", 0.3333, 0.5, 0.1257], ["N", 0.5, 0.8333, 0.1257], ["N", 0.5, 0.3333, 0.1257], ["N", 0.6667, 0.6667, 0.1257], ["N", 0.8333, 1.0, 0.1257], ["N", 0.6667, 0.1667, 0.1257], ["N", 0.8333, 0.5, 0.1257], ["N", 0.0, 0.8333, 0.1257], ["N", 1.0, 0.3333, 0.1257], ["Ga", 0.1667, 0.6667, 0.1678], ["Ga", 0.3333, 1.0, 0.1678], ["Ga", 0.1667, 0.1667, 0.1678], ["Ga", 0.3333, 0.5, 0.1678], ["Ga", 0.5, 0.8333, 0.1678], ["Ga", 0.5, 0.3333, 0.1678], ["Ga", 0.6667, 0.6667, 0.1678], ["Ga", 0.8333, 1.0, 0.1678], ["Ga", 0.6667, 0.1667, 0.1678], ["Ga", 0.8333, 0.5, 0.1678], ["Ga", 0.0, 0.8333, 0.1678], ["Ga", 1.0, 0.3333, 0.1678], ["N", 0.0, 0.5, 0.1816], ["N", 0.1667, 0.8333, 0.1816], ["N", 0.0, 0.0, 0.1816], ["N", 0.1667, 0.3333, 0.1816], ["N", 0.3333, 0.6667, 0.1816], ["N", 0.3333, 0.1667, 0.1816], ["N", 0.5, 0.5, 0.1816], ["N", 0.6667, 0.8333, 0.1816], ["N", 0.5, 0.0, 0.1816], ["N", 0.6667, 0.3333, 0.1816], ["N", 0.8333, 0.6667, 0.1816], ["N", 0.8333, 0.1667, 0.1816], ["Ga", 0.0, 0.5, 0.2237], ["Ga", 0.1667, 0.8333, 0.2237], ["Ga", 0.0, 0.0, 0.2237], ["Ga", 0.1667, 0.3333, 0.2237], ["Ga", 0.3333, 0.6667, 0.2237], ["Ga", 0.3333, 0.1667, 0.2237], ["Ga", 0.5, 0.5, 0.2237], ["Ga", 0.6667, 0.8333, 0.2237], ["Ga", 0.5, 0.0, 0.2237], ["Ga", 0.6667, 0.3333, 0.2237], ["Ga", 0.8333, 0.6667, 0.2237], ["Ga", 0.8333, 0.1667, 0.2237], ["N", 0.1667, 0.6667, 0.2375], ["N", 0.3333, 1.0, 0.2375], ["N", 0.1667, 0.1667, 0.2375], ["N", 0.3333, 0.5, 0.2375], ["N", 0.5, 0.8333, 0.2375], ["N", 0.5, 0.3333, 0.2375], ["N", 0.6667, 0.6667, 0.2375], ["N", 0.8333, 1.0, 0.2375], ["N", 0.6667, 0.1667, 0.2375], ["N", 0.8333, 0.5, 0.2375], ["N", 0.0, 0.8333, 0.2375], ["N", 1.0, 0.3333, 0.2375], ["H", 0.3333, 1.0, 0.2595], ["H", 0.1667, 0.1667, 0.2595], ["H", 0.3333, 0.5, 0.2595], ["H", 0.5, 0.8333, 0.2595], ["H", 0.6667, 0.6667, 0.2595], ["H", 0.6667, 0.1667, 0.2595], ["H", 0.8333, 0.5, 0.2595], ["H", 0.0, 0.8333, 0.2595], ["H", 1.0, 0.3333, 0.2595], ["O", 0.6254, 0.9288, 0.8142], ["Nd", 0.6772, 0.8205, 0.7686], ["Nd", 0.5161, 0.8661, 0.9325], ["Nd", 0.8084, 0.798, 0.9275], ["Al", 0.9314, 0.8816, 0.7149], ["Al", 0.8489, 0.5738, 0.874], ["O", 0.128, 0.2578, 0.7769], ["Al", 0.3853, 0.5094, 0.7298], ["O", 0.6117, 0.5081, 0.9351], ["O", 0.8408, 0.0937, 0.8503], ["O", 0.2818, 0.7483, 0.9016], ["Nd", 0.9438, 0.6886, 0.6661], ["Nd", 0.1157, 0.7152, 0.9349], ["O", 0.671, 0.4584, 0.8672], ["O", 0.8802, 0.5612, 0.9119], ["O", 0.1599, 0.8141, 0.6447], ["O", 0.4774, 0.1979, 0.7726], ["O", 0.8781, 0.7513, 0.87], ["O", 0.6587, 0.3131, 0.6431], ["O", 0.4511, 0.1771, 0.8754], ["Nd", 0.2462, 0.1467, 0.7506], ["O", 0.3117, 0.1522, 0.9604], ["O", 0.4004, 0.4012, 0.7558], ["O", 0.3433, 0.7652, 0.6986], ["O", 0.2091, 0.0621, 0.8021], ["O", 0.1656, 0.3777, 0.8343], ["O", 0.1674, 0.3462, 0.644], ["O", 0.3884, 0.5173, 0.875], ["O", 0.0597, 0.373, 0.9094], ["O", 0.7952, 0.4309, 0.7543], ["Al", 0.8522, 0.5555, 0.7261], ["O", 0.0149, 0.5972, 0.7083], ["O", 0.8627, 0.7213, 0.7346], ["Al", 0.0329, 0.3628, 0.947], ["O", 0.481, 0.0184, 0.9609], ["O", 0.8277, 0.1267, 0.6456], ["Al", 0.0506, 0.9007, 0.8761], ["O", 0.3085, 0.9589, 0.7368], ["O", 0.7486, 0.4868, 0.6945], ["O", 0.0869, 0.894, 0.913], ["O", 0.649, 0.801, 0.9614], ["O", 0.6947, 0.3434, 0.9596], ["O", 0.1045, 0.6323, 0.791], ["Nd", 0.3105, 0.9685, 0.6828], ["Nd", 0.0193, 0.7895, 0.81], ["Nd", 0.9062, 0.4362, 0.8058], ["O", 0.1796, 0.3517, 0.9604], ["O", 0.4195, 0.7762, 0.7748], ["Nd", 0.5921, 0.6951, 0.8527], ["O", 0.3085, 0.1812, 0.7027], ["O", 0.234, 0.5134, 0.7415], ["O", 0.3802, 0.7354, 0.8397], ["O", 0.1004, 0.0767, 0.8682], ["O", 0.8107, 0.8908, 0.6898], ["O", 0.8541, 0.1989, 0.7956], ["Al", 0.4434, 0.8459, 0.8089], ["O", 0.5804, 0.0553, 0.9024], ["O", 0.667, 0.8425, 0.6402], ["Nd", 0.8276, 0.1696, 0.8942], ["O", 0.884, 0.8913, 0.8003], ["Nd", 0.3789, 0.9364, 0.8675], ["Nd", 0.4167, 0.5183, 0.9257], ["O", 0.3252, 0.1597, 0.6461], ["Nd", 0.5283, 0.7133, 0.6792], ["Al", 0.5899, 0.2923, 0.8523], ["Nd", 0.3099, 0.2854, 0.8619], ["Al", 0.3886, 0.1224, 0.805], ["Nd", 0.6061, 0.45, 0.7812], ["O", 0.0173, 0.5017, 0.9615], ["O", 0.8732, 0.6592, 0.9629], ["Nd", 0.2152, 0.7173, 0.7428], ["O", 0.6907, 0.2254, 0.8383], ["O", 0.8855, 0.2037, 0.9581], ["Al", 0.7677, 0.5066, 0.9424], ["O", 0.3234, 0.6792, 0.9584], ["O", 0.1528, 0.8597, 0.8537], ["Nd", 0.7958, 0.2886, 0.6761], ["O", 0.4757, 0.286, 0.8242], ["O", 0.4089, 0.9824, 0.8155], ["O", 0.5465, 0.6667, 0.7313], ["O", 0.9785, 0.4997, 0.6462], ["Nd", 0.1118, 0.1253, 0.9305], ["O", 0.5954, 0.7406, 0.9015], ["O", 0.9769, 0.9801, 0.642], ["Nd", 0.1731, 0.5241, 0.6773], ["Nd", 0.289, 0.4982, 0.7911], ["Nd", 0.0189, 0.1186, 0.8179], ["Nd", 0.511, 0.3547, 0.6761], ["Nd", 0.1802, 0.5455, 0.8675], ["O", 0.5275, 0.5952, 0.8055], ["Nd", 0.9508, 0.2134, 0.745], ["O", 0.334, 0.2931, 0.9108], ["O", 0.3611, 0.4672, 0.6932], ["O", 0.7229, 0.0198, 0.7452], ["Nd", 0.4911, 0.2052, 0.929], ["O", 0.8783, 0.0171, 0.9114], ["O", 0.9807, 0.9582, 0.9631], ["Al", 0.8221, 0.9669, 0.6556], ["O", 0.0101, 0.0425, 0.7332], ["O", 0.5519, 0.5345, 0.6448], ["O", 0.5676, 0.1475, 0.6969], ["O", 0.8104, 0.5751, 0.8081], ["Al", 0.7353, 0.1052, 0.8236], ["O", 0.9638, 0.5313, 0.8554], ["O", 0.0035, 0.2888, 0.6974], ["Nd", 0.1328, 0.1752, 0.675], ["O", 0.35, 0.6647, 0.6443], ["O", 0.0662, 0.8872, 0.6932], ["Nd", 0.5478, 0.0741, 0.743]]}, "structure_after_r2scan": {"lattice_angstrom": [[9.567, 5.524, 0.0], [-9.567, 5.524, 0.0], [0.0, 0.0, 46.431]], "sites_fractional": [["Ga", 0.9995, 0.4991, 0.6078], ["Ga", 0.1686, 0.8288, 0.607], ["Ga", 0.0005, 0.0027, 0.6038], ["Ga", 0.1682, 0.3359, 0.6067], ["Ga", 0.3321, 0.6617, 0.6065], ["Ga", 0.3323, 0.1684, 0.6077], ["Ga", 0.5023, 0.5035, 0.6076], ["Ga", 0.665, 0.8337, 0.6019], ["Ga", 0.5, 1.0, 0.5971], ["Ga", 0.6618, 0.3327, 0.6048], ["Ga", 0.8304, 0.6664, 0.5959], ["Ga", 0.8329, 0.1628, 0.6057], ["N", 0.1652, 0.6627, 0.5916], ["N", 0.3312, 0.9997, 0.5915], ["N", 0.1677, 0.1678, 0.5912], ["N", 0.3359, 0.4991, 0.591], ["N", 0.4962, 0.831, 0.5897], ["N", 0.4969, 0.3338, 0.5913], ["N", 0.6646, 0.6674, 0.589], ["N", 0.8332, 0.0004, 0.5892], ["N", 0.6685, 0.1674, 0.5904], ["N", 0.8333, 0.4992, 0.5908], ["N", 0.0024, 0.8339, 0.5911], ["N", 0.997, 0.3328, 0.5921], ["Ga", 0.1665, 0.6655, 0.5497], ["Ga", 0.3311, 0.0007, 0.5486], ["Ga", 0.1678, 0.1685, 0.5494], ["Ga", 0.3335, 0.4993, 0.5495], ["Ga", 0.4983, 0.8309, 0.5477], ["Ga", 0.4985, 0.3336, 0.5496], ["Ga", 0.6637, 0.6657, 0.5473], ["Ga", 0.8339, 0.0011, 0.5481], ["Ga", 0.6691, 0.1683, 0.548], ["Ga", 0.8342, 0.4977, 0.5482], ["Ga", 0.0026, 0.8357, 0.5481], ["Ga", 0.0005, 0.3336, 0.5498], ["N", 0.0, 0.5, 0.5346], ["N", 0.1667, 0.8333, 0.5346], ["N", 0.0, 0.0, 0.5346], ["N", 0.1667, 0.3333, 0.5346], ["N", 0.3333, 0.6667, 0.5346], ["N", 0.3333, 0.1667, 0.5346], ["N", 0.5, 0.5, 0.5346], ["N", 0.6667, 0.8333, 0.5346], ["N", 0.5, 0.0, 0.5346], ["N", 0.6667, 0.3333, 0.5346], ["N", 0.8333, 0.6667, 0.5346], ["N", 0.8333, 0.1667, 0.5346], ["Ga", 0.0, 0.5, 0.4924], ["Ga", 0.1667, 0.8333, 0.4924], ["Ga", 0.0, 0.0, 0.4924], ["Ga", 0.1667, 0.3333, 0.4924], ["Ga", 0.3333, 0.6667, 0.4924], ["Ga", 0.3333, 0.1667, 0.4924], ["Ga", 0.5, 0.5, 0.4924], ["Ga", 0.6667, 0.8333, 0.4924], ["Ga", 0.5, 0.0, 0.4924], ["Ga", 0.6667, 0.3333, 0.4924], ["Ga", 0.8333, 0.6667, 0.4924], ["Ga", 0.8333, 0.1667, 0.4924], ["N", 0.1667, 0.6667, 0.4786], ["N", 0.3333, 1.0, 0.4786], ["N", 0.1667, 0.1667, 0.4786], ["N", 0.3333, 0.5, 0.4786], ["N", 0.5, 0.8333, 0.4786], ["N", 0.5, 0.3333, 0.4786], ["N", 0.6667, 0.6667, 0.4786], ["N", 0.8333, 1.0, 0.4786], ["N", 0.6667, 0.1667, 0.4786], ["N", 0.8333, 0.5, 0.4786], ["N", 0.0, 0.8333, 0.4786], ["N", 1.0, 0.3333, 0.4786], ["Ga", 0.1667, 0.6667, 0.4365], ["Ga", 0.3333, 1.0, 0.4365], ["Ga", 0.1667, 0.1667, 0.4365], ["Ga", 0.3333, 0.5, 0.4365], ["Ga", 0.5, 0.8333, 0.4365], ["Ga", 0.5, 0.3333, 0.4365], ["Ga", 0.6667, 0.6667, 0.4365], ["Ga", 0.8333, 1.0, 0.4365], ["Ga", 0.6667, 0.1667, 0.4365], ["Ga", 0.8333, 0.5, 0.4365], ["Ga", 0.0, 0.8333, 0.4365], ["Ga", 1.0, 0.3333, 0.4365], ["N", 0.0, 0.5, 0.4227], ["N", 0.1667, 0.8333, 0.4227], ["N", 0.0, 0.0, 0.4227], ["N", 0.1667, 0.3333, 0.4227], ["N", 0.3333, 0.6667, 0.4227], ["N", 0.3333, 0.1667, 0.4227], ["N", 0.5, 0.5, 0.4227], ["N", 0.6667, 0.8333, 0.4227], ["N", 0.5, 0.0, 0.4227], ["N", 0.6667, 0.3333, 0.4227], ["N", 0.8333, 0.6667, 0.4227], ["N", 0.8333, 0.1667, 0.4227], ["Ga", 0.0, 0.5, 0.3805], ["Ga", 0.1667, 0.8333, 0.3805], ["Ga", 0.0, 0.0, 0.3805], ["Ga", 0.1667, 0.3333, 0.3805], ["Ga", 0.3333, 0.6667, 0.3805], ["Ga", 0.3333, 0.1667, 0.3805], ["Ga", 0.5, 0.5, 0.3805], ["Ga", 0.6667, 0.8333, 0.3805], ["Ga", 0.5, 0.0, 0.3805], ["Ga", 0.6667, 0.3333, 0.3805], ["Ga", 0.8333, 0.6667, 0.3805], ["Ga", 0.8333, 0.1667, 0.3805], ["N", 0.1667, 0.6667, 0.3668], ["N", 0.3333, 1.0, 0.3668], ["N", 0.1667, 0.1667, 0.3668], ["N", 0.3333, 0.5, 0.3668], ["N", 0.5, 0.8333, 0.3668], ["N", 0.5, 0.3333, 0.3668], ["N", 0.6667, 0.6667, 0.3668], ["N", 0.8333, 1.0, 0.3668], ["N", 0.6667, 0.1667, 0.3668], ["N", 0.8333, 0.5, 0.3668], ["N", 0.0, 0.8333, 0.3668], ["N", 1.0, 0.3333, 0.3668], ["H", 0.3333, 1.0, 0.3448], ["H", 0.1667, 0.1667, 0.3448], ["H", 0.3333, 0.5, 0.3448], ["H", 0.5, 0.8333, 0.3448], ["H", 0.6667, 0.6667, 0.3448], ["H", 0.6667, 0.1667, 0.3448], ["H", 0.8333, 0.5, 0.3448], ["H", 0.0, 0.8333, 0.3448], ["H", 1.0, 0.3333, 0.3448], ["Ga", 0.0027, 0.5016, 0.0001], ["Ga", 0.1718, 0.837, 0.0084], ["Ga", 0.9966, 0.9978, 0.0007], ["Ga", 0.1705, 0.334, 0.9992], ["Ga", 0.3393, 0.6667, 0.9973], ["Ga", 0.3271, 0.1613, 0.9986], ["Ga", 0.5113, 0.5031, 0.001], ["Ga", 0.669, 0.8408, 0.9991], ["Ga", 0.4998, 0.0018, 0.9989], ["Ga", 0.6706, 0.3311, 0.9979], ["Ga", 0.8416, 0.669, 0.0001], ["Ga", 0.8399, 0.1708, 0.9961], ["N", 0.1721, 0.668, 0.0134], ["N", 0.3366, 0.004, 0.0154], ["N", 0.1654, 0.1666, 0.0138], ["N", 0.3414, 0.5003, 0.0125], ["N", 0.4989, 0.8344, 0.0135], ["N", 0.5016, 0.331, 0.012], ["N", 0.674, 0.6718, 0.0128], ["N", 0.8339, 0.0054, 0.0139], ["N", 0.6712, 0.1674, 0.0122], ["N", 0.8343, 0.4982, 0.0136], ["N", 0.0027, 0.8329, 0.0154], ["N", 0.0055, 0.3368, 0.0136], ["Ga", 0.1675, 0.6647, 0.0563], ["Ga", 0.3361, 0.0027, 0.057], ["Ga", 0.1665, 0.167, 0.0555], ["Ga", 0.3338, 0.4998, 0.0553], ["Ga", 0.4997, 0.8337, 0.0551], ["Ga", 0.5004, 0.3326, 0.0551], ["Ga", 0.6677, 0.6682, 0.0556], ["Ga", 0.8329, 0.0017, 0.0554], ["Ga", 0.6683, 0.1668, 0.0546], ["Ga", 0.8331, 0.499, 0.0555], ["Ga", 0.9986, 0.8335, 0.0572], ["Ga", 0.9999, 0.3324, 0.0553], ["N", 0.0, 0.5, 0.0697], ["N", 0.1667, 0.8333, 0.0697], ["N", 0.0, 0.0, 0.0697], ["N", 0.1667, 0.3333, 0.0697], ["N", 0.3333, 0.6667, 0.0697], ["N", 0.3333, 0.1667, 0.0697], ["N", 0.5, 0.5, 0.0697], ["N", 0.6667, 0.8333, 0.0697], ["N", 0.5, 0.0, 0.0697], ["N", 0.6667, 0.3333, 0.0697], ["N", 0.8333, 0.6667, 0.0697], ["N", 0.8333, 0.1667, 0.0697], ["Ga", 0.0, 0.5, 0.1119], ["Ga", 0.1667, 0.8333, 0.1119], ["Ga", 0.0, 0.0, 0.1119], ["Ga", 0.1667, 0.3333, 0.1119], ["Ga", 0.3333, 0.6667, 0.1119], ["Ga", 0.3333, 0.1667, 0.1119], ["Ga", 0.5, 0.5, 0.1119], ["Ga", 0.6667, 0.8333, 0.1119], ["Ga", 0.5, 0.0, 0.1119], ["Ga", 0.6667, 0.3333, 0.1119], ["Ga", 0.8333, 0.6667, 0.1119], ["Ga", 0.8333, 0.1667, 0.1119], ["N", 0.1667, 0.6667, 0.1257], ["N", 0.3333, 1.0, 0.1257], ["N", 0.1667, 0.1667, 0.1257], ["N", 0.3333, 0.5, 0.1257], ["N", 0.5, 0.8333, 0.1257], ["N", 0.5, 0.3333, 0.1257], ["N", 0.6667, 0.6667, 0.1257], ["N", 0.8333, 1.0, 0.1257], ["N", 0.6667, 0.1667, 0.1257], ["N", 0.8333, 0.5, 0.1257], ["N", 0.0, 0.8333, 0.1257], ["N", 1.0, 0.3333, 0.1257], ["Ga", 0.1667, 0.6667, 0.1678], ["Ga", 0.3333, 1.0, 0.1678], ["Ga", 0.1667, 0.1667, 0.1678], ["Ga", 0.3333, 0.5, 0.1678], ["Ga", 0.5, 0.8333, 0.1678], ["Ga", 0.5, 0.3333, 0.1678], ["Ga", 0.6667, 0.6667, 0.1678], ["Ga", 0.8333, 1.0, 0.1678], ["Ga", 0.6667, 0.1667, 0.1678], ["Ga", 0.8333, 0.5, 0.1678], ["Ga", 0.0, 0.8333, 0.1678], ["Ga", 1.0, 0.3333, 0.1678], ["N", 0.0, 0.5, 0.1816], ["N", 0.1667, 0.8333, 0.1816], ["N", 0.0, 0.0, 0.1816], ["N", 0.1667, 0.3333, 0.1816], ["N", 0.3333, 0.6667, 0.1816], ["N", 0.3333, 0.1667, 0.1816], ["N", 0.5, 0.5, 0.1816], ["N", 0.6667, 0.8333, 0.1816], ["N", 0.5, 0.0, 0.1816], ["N", 0.6667, 0.3333, 0.1816], ["N", 0.8333, 0.6667, 0.1816], ["N", 0.8333, 0.1667, 0.1816], ["Ga", 0.0, 0.5, 0.2237], ["Ga", 0.1667, 0.8333, 0.2237], ["Ga", 0.0, 0.0, 0.2237], ["Ga", 0.1667, 0.3333, 0.2237], ["Ga", 0.3333, 0.6667, 0.2237], ["Ga", 0.3333, 0.1667, 0.2237], ["Ga", 0.5, 0.5, 0.2237], ["Ga", 0.6667, 0.8333, 0.2237], ["Ga", 0.5, 0.0, 0.2237], ["Ga", 0.6667, 0.3333, 0.2237], ["Ga", 0.8333, 0.6667, 0.2237], ["Ga", 0.8333, 0.1667, 0.2237], ["N", 0.1667, 0.6667, 0.2375], ["N", 0.3333, 1.0, 0.2375], ["N", 0.1667, 0.1667, 0.2375], ["N", 0.3333, 0.5, 0.2375], ["N", 0.5, 0.8333, 0.2375], ["N", 0.5, 0.3333, 0.2375], ["N", 0.6667, 0.6667, 0.2375], ["N", 0.8333, 1.0, 0.2375], ["N", 0.6667, 0.1667, 0.2375], ["N", 0.8333, 0.5, 0.2375], ["N", 0.0, 0.8333, 0.2375], ["N", 1.0, 0.3333, 0.2375], ["H", 0.3333, 1.0, 0.2595], ["H", 0.1667, 0.1667, 0.2595], ["H", 0.3333, 0.5, 0.2595], ["H", 0.5, 0.8333, 0.2595], ["H", 0.6667, 0.6667, 0.2595], ["H", 0.6667, 0.1667, 0.2595], ["H", 0.8333, 0.5, 0.2595], ["H", 0.0, 0.8333, 0.2595], ["H", 1.0, 0.3333, 0.2595], ["O", 0.6156, 0.9595, 0.8092], ["Nd", 0.6581, 0.8346, 0.7698], ["Nd", 0.4908, 0.8516, 0.9309], ["Nd", 0.7921, 0.8053, 0.929], ["Al", 0.9311, 0.8929, 0.7143], ["Al", 0.8171, 0.5745, 0.8686], ["O", 0.1266, 0.2614, 0.7759], ["Al", 0.3916, 0.5221, 0.7303], ["O", 0.5838, 0.5236, 0.9482], ["O", 0.8284, 0.1212, 0.8492], ["O", 0.2586, 0.7416, 0.9024], ["Nd", 0.9563, 0.6849, 0.6715], ["Nd", 0.0551, 0.6828, 0.926], ["O", 0.6332, 0.4599, 0.8644], ["O", 0.8219, 0.5547, 0.9092], ["O", 0.1611, 0.8193, 0.6457], ["O", 0.4642, 0.1993, 0.7749], ["O", 0.84, 0.7518, 0.8696], ["O", 0.6592, 0.3218, 0.643], ["O", 0.4384, 0.1682, 0.8758], ["Nd", 0.2484, 0.1633, 0.7508], ["O", 0.2974, 0.1327, 0.9605], ["O", 0.4074, 0.4148, 0.7567], ["O", 0.3343, 0.7604, 0.6973], ["O", 0.1867, 0.0519, 0.7986], ["O", 0.1632, 0.3839, 0.8334], ["O", 0.1638, 0.3426, 0.6454], ["O", 0.3644, 0.5085, 0.8775], ["O", 0.0445, 0.38, 0.9084], ["O", 0.777, 0.445, 0.7588], ["Al", 0.8459, 0.5619, 0.7292], ["O", 0.0143, 0.6024, 0.7124], ["O", 0.8652, 0.7329, 0.7333], ["Al", 0.0266, 0.3639, 0.9463], ["O", 0.4705, 0.0079, 0.9608], ["O", 0.8118, 0.1286, 0.6454], ["Al", 0.0166, 0.9006, 0.8739], ["O", 0.3212, 0.9662, 0.7359], ["O", 0.7489, 0.4842, 0.6965], ["O", 0.0612, 0.8885, 0.9107], ["O", 0.6593, 0.8495, 0.9607], ["O", 0.6748, 0.3401, 0.9573], ["O", 0.0799, 0.6565, 0.7871], ["Nd", 0.3101, 0.9752, 0.6843], ["Nd", 0.004, 0.8053, 0.806], ["Nd", 0.9037, 0.4572, 0.8058], ["O", 0.167, 0.339, 0.9589], ["O", 0.3962, 0.7546, 0.78], ["Nd", 0.5739, 0.6729, 0.8561], ["O", 0.3163, 0.1907, 0.7034], ["O", 0.2355, 0.5194, 0.7412], ["O", 0.381, 0.749, 0.8439], ["O", 0.0824, 0.0794, 0.8646], ["O", 0.8072, 0.9026, 0.6906], ["O", 0.8611, 0.2258, 0.7947], ["Al", 0.4338, 0.8509, 0.8116], ["O", 0.5695, 0.05, 0.9025], ["O", 0.6679, 0.843, 0.6407], ["Nd", 0.815, 0.1619, 0.8953], ["O", 0.8691, 0.9101, 0.7964], ["Nd", 0.3381, 0.9242, 0.8678], ["Nd", 0.3896, 0.5039, 0.9272], ["O", 0.3271, 0.1626, 0.647], ["Nd", 0.5234, 0.7145, 0.679], ["Al", 0.5647, 0.288, 0.8514], ["Nd", 0.2943, 0.2819, 0.8636], ["Al", 0.3636, 0.1133, 0.8054], ["Nd", 0.5922, 0.4455, 0.7875], ["O", 0.0236, 0.5104, 0.9606], ["O", 0.8643, 0.6578, 0.9611], ["Nd", 0.2245, 0.7259, 0.7434], ["O", 0.6756, 0.2522, 0.8312], ["O", 0.8757, 0.2103, 0.9574], ["Al", 0.7326, 0.5071, 0.943], ["O", 0.3422, 0.652, 0.9585], ["O", 0.1157, 0.8529, 0.8519], ["Nd", 0.7949, 0.2934, 0.6758], ["O", 0.4358, 0.2747, 0.8257], ["O", 0.3818, 0.9758, 0.8187], ["O", 0.5442, 0.6852, 0.7309], ["O", 0.982, 0.5008, 0.6477], ["Nd", 0.1072, 0.1152, 0.9306], ["O", 0.5769, 0.7268, 0.9053], ["O", 0.9781, 0.0013, 0.6428], ["Nd", 0.1746, 0.5197, 0.6793], ["Nd", 0.2897, 0.4973, 0.7905], ["Nd", 0.0066, 0.1315, 0.8165], ["Nd", 0.513, 0.3562, 0.6764], ["Nd", 0.1693, 0.5396, 0.8672], ["O", 0.518, 0.5931, 0.8084], ["Nd", 0.9459, 0.2112, 0.7447], ["O", 0.327, 0.28, 0.912], ["O", 0.3669, 0.4756, 0.6937], ["O", 0.7131, 0.0343, 0.7456], ["Nd", 0.4774, 0.1822, 0.929], ["O", 0.8822, 0.0179, 0.9094], ["O", 0.9705, 0.9571, 0.9634], ["Al", 0.818, 0.9752, 0.6565], ["O", 0.0214, 0.0621, 0.7296], ["O", 0.5509, 0.536, 0.6452], ["O", 0.5669, 0.1589, 0.6952], ["O", 0.7997, 0.5843, 0.8149], ["Al", 0.7291, 0.1311, 0.8208], ["O", 0.9502, 0.5335, 0.8588], ["O", 0.9944, 0.292, 0.6978], ["Nd", 0.132, 0.1723, 0.6772], ["O", 0.3456, 0.6591, 0.6447], ["O", 0.069, 0.9024, 0.6926], ["Nd", 0.5544, 0.1083, 0.742]]}, "definitions": "The barrier for holes is the channel's valence edge less the insulator's, and that for electrons is the insulator's conduction edge less the channel's. By our own rule, the glass's valence edge passes over one filled level for every 20 anions, which in oxides usually puts it 0.2 to 0.7 eV under the highest, and with nitrogen can put it further. Its conduction edge passes over up to as many empty levels that are spread over fewer than ten atoms.", "run_times": ["r²SCAN and HSE06 on the channel's crystal in our DFT code (4 atoms): 11 s on 16 vCPUs (Intel Xeon).", "melt, quench and vibrations of the glass with PET-MAD, 6 runs (100 atoms): 1,075 to 3,062 s each on 4 vCPUs (AMD EPYC, Intel Xeon).", "r²SCAN relaxation of the glass in our DFT code, 6 runs (100 atoms): 158 to 390 s each on 16 vCPUs (AMD EPYC, Intel Xeon).", "levels of the glass in our DFT code, once with HSE06 and twice with dielectric-dependent PBE0, 6 runs (100 atoms): 225 to 413 s each on 16 vCPUs (AMD EPYC, Intel Xeon).", "melt and quench of the insulator on the channel with PET-MAD, 10 runs (277 atoms): 815 to 1,832 s each on 16 vCPUs (AMD EPYC, Intel Xeon).", "r²SCAN relaxation of the stack in our DFT code, 10 runs (367 atoms): 494 to 1,113 s each on 16 vCPUs (Intel Xeon)."]}